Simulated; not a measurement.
{"step": "Mo(Cp)* + O* → Mo* + cyclo[CH(O)CHCHCHCH]*", "abbreviations": {"Cp": "cyclopentadienyl, C5H5"}, "face": "Mo(110)", "about": "Part of a network of reactions for the thermal atomic layer deposition of Mo on itself. The slab was cut from the crystal at rev-vdW-DF2's lattice (a = 3.149 Å), and is 6.7 Å thick, with its lowest 50% of atoms held. In rev-vdW-DF2's tests of this slab with Cl, CO and an adatom, a finer k-mesh than the energies' moved an energy of adsorption by up to 0.03 eV (1.5%), a wider cell (where the site was the same) by 0.02 eV (0.8%), and more held layers by 0.02 eV (0.9%), where the percentages are of those energies' mean size. ", "method": "Plane-wave PAW DFT in our DFT code. rev-vdW-DF2 made the structures and vibrations, from starts that learned potentials proposed, and r²SCAN+rVV10, optB88-vdW and RPBE are single points on those structures. optB88-vdW is close kin to rev-vdW-DF2, so their agreement shows little, and RPBE has no dispersion, so it binds large fragments too weakly. A star marks what is adsorbed. Each fragment is alone in its cell on a clean face, where a film that grows is crowded and rough. Energies are electronic, with no zero-point energy unless they say so. The slab is Mo64, with its lowest 32 atoms held, in a cell of 1.12 nm² by 25 Å, with a dipole correction. Its k-mesh is 2×2 shifted for structures and 3×3 for energies, which are extrapolated from a Gaussian smearing of 0.2 eV. Each energy had a search for lower electronic states. rev-vdW-DF2's also tested for a magnet, and the other methods have spin only where it found one. Wavenumbers are with the slab held still, so by the reduced mass the stretch of a bond to one of its atoms is too low, by up to about half where that atom is much the lighter. Reactants and products are each at their lowest found, and apart, from runs that aren't among those timed here. Atoms count as bonded within 1.22 times the sum of their covalent radii plus 0.1 Å, and hollows of different stacking aren't told apart.", "search": "The learned potential PET-MAD began 64 scans, and refined the lowest, which it also tried at 24 other places. Another learned potential climbed from 32 copies of the lowest tops. A second search began from a low pose of Mo(Cp)* that DFT had relaxed. DFT tried 3 of the lowest paths, and a lower one may exist. Moves between sites and conformers are taken to be faster than the step. One calculator jumped between all these structures, which is the likely cause of any warning on its trajectory's energy.", "known_errors": ["Against 15 barriers of small molecules on Ru, Rh, Ir and NiAl, derived from measurements (three are those of functionals that match molecular beams, one of them RPBE), the mean absolute error was 0.41 eV (46% of the mean size) in rev-vdW-DF2, 0.50 (55%) in r²SCAN+rVV10, 0.35 (39%) in optB88-vdW and 0.16 (18%) in RPBE. On average rev-vdW-DF2 put the 7 from the gas 0.56 eV (77%) too low, the 5 splittings on the surface 0.29 eV (31%) too low and the 3 recombinations 0.28 eV (22%) too high. In rev-vdW-DF2, 29 differences between them of over 0.2 eV (0.87 on average) were 58% off, and 86% had the right sign. So rev-vdW-DF2 missed our pass mark (0.2 eV and 25%, with differences under 50% off and 85% right in sign). RPBE met it. Trends between faces are barely tested. No measured case had a halogen, a precursor or a large ligand, or was on Mo or a silicide.", "In all 26 whole reactions that were checked against tabulated enthalpies (of metal halides, carbonyls and RuO₄), all four methods put the way from the gaseous precursor to the film too far uphill, by a mean 1.6 to 1.9 eV a molecule (47% to 57% of the mean size). Their spread doesn't show this error, and how it's shared among the steps is unknown.", "A random 162 steps were searched again on PET-MAD alone, about three times as hard and from another seed. In rev-vdW-DF2 its top was over 0.1 eV lower (about 14% of a typical barrier) in 24, and that much higher in 11. Only 10 of the lower ones were converged saddles that lead to the products, and those were at most 0.5 eV lower.", "As a test of the program alone, VASP made r²SCAN+rVV10 single points on the same structures for 1099 steps of smaller fragments without spin. Its barriers differed from our DFT code's by a mean 0.004 eV (0.6% of their mean size), and by at most 0.03."], "outcome": "The top is a saddle that was converged on DFT's forces, with a negative curvature along its mode. DFT relaxations from its two sides gave the structures before and after it. Those could stop at 0.05 eV/Å, so either may be a shelf and no true minimum. It's the highest point of a path of several stages, not all of which DFT followed.", "top_above_the_reactants_eV": {"r²SCAN+rVV10": 2.37, "optB88-vdW": 2.23, "RPBE": 2.32}, "reaction_energy_eV": {"rev-vdW-DF2": 1.6, "r²SCAN+rVV10": 1.68, "optB88-vdW": 1.58, "RPBE": 1.53, "range": "0.15 eV, 9% of their mean size (0.10 eV without RPBE)", "signs": "agree"}, "rates": {"about": "By transition-state theory, at kT/h over the highest in free energy of the top and the two sides, with no tunnelling, diffusion or count of equivalent paths. Where two fragments meet, a constant is per site, and is to be multiplied by both coverages. The adsorbate's atoms vibrate harmonically on a rigid slab, with imaginary modes and those under 50 cm⁻¹ raised to that, which understates the entropy of what is loosely bound.", "°C": [200, 300, 400], "forward": {"rev-vdW-DF2_zero_point_change_to_the_top_eV": 0.05, "rev-vdW-DF2_prefactor_over_the_top_at_300_°C_per_s": "1.2e+12", "log10_rate_constant_per_s": {"rev-vdW-DF2": [-12.5, -8.2, -5.2], "r²SCAN+rVV10": [-13.7, -9.2, -6.1], "optB88-vdW": [-12.1, -7.9, -5.0], "RPBE": [-13.1, -8.7, -5.7], "range": [1.6, 1.3, 1.1], "range_without_RPBE": [1.6, 1.3, 1.1]}}, "backward": {"rev-vdW-DF2_zero_point_change_to_the_top_eV": -0.02, "rev-vdW-DF2_prefactor_over_the_top_at_300_°C_per_s": "2.2e+12", "log10_rate_constant_per_s": {"rev-vdW-DF2": [5.6, 6.8, 7.6], "r²SCAN+rVV10": [5.2, 6.4, 7.3], "optB88-vdW": [5.6, 6.8, 7.6], "RPBE": [4.2, 5.6, 6.6], "range": [1.4, 1.2, 1.0], "range_without_RPBE": [0.4, 0.4, 0.3]}}}, "in_rev-vdW-DF2": {"apart": {"Mo(Cp)*": "Mo to 4 Mo; C to 1 Mo; C to 2 Mo (×4)", "O*": "O to 3 Mo", "Mo*": "Mo to 4 Mo", "cyclo[CH(O)CHCHCHCH]*": "O to 2 Mo; C to 1 Mo (×2); C to 3 Mo; C to 2 Mo"}, "along_the_path": {"before": {"eV_against_the_top_on_the_structures_mesh": 0.0, "parting_Mo1–C4_Å": 2.85, "forming_C2–O12_Å": 1.5, "bonded": "Mo to 4 Mo; C to 1 Mo (×2); C to 2 Mo (×2); O to 3 Mo"}, "top": {"eV_against_the_top_on_the_structures_mesh": 0.0, "parting_Mo1–C4_Å": 3.05, "forming_C2–O12_Å": 1.5, "bonded": "Mo to 4 Mo; C to 1 Mo (×2); C to 2 Mo (×2); O to 3 Mo"}, "after": {"eV_against_the_top_on_the_structures_mesh": -0.34, "parting_Mo1–C4_Å": 3.84, "forming_C2–O12_Å": 1.48, "bonded": "Mo to 4 Mo; C to 1 Mo (×2); C to 2 Mo (×3); O to 3 Mo"}}, "at_the_top": {"bonds_to_the_slab_Å": {"Mo1–Mo(s)": [2.38, 2.4, 2.66, 2.91], "C4–Mo(s)": [2.3], "C6–Mo(s)": [2.25], "C8–Mo(s)": [2.38, 2.44], "C10–Mo(s)": [2.41, 2.46], "O12–Mo(s)": [2.08, 2.15, 2.23]}, "own_bonds_Å": {"C2–C4": 1.52, "C4–C6": 1.48, "C6–C8": 1.47, "C2–C10": 1.55, "C8–C10": 1.49, "C2–O12": 1.5}, "bader_charge_e": -1.68, "bader_charges_e": {"Mo1": -0.05, "C2": 0.38, "C4": -0.22, "C6": -0.2, "C8": -0.29, "C10": -0.31, "O12": -1.09}, "work_function_eV": {"clean": 4.84, "with_it": 3.92}, "d_band_centre_of_the_bonded_atoms_when_clean_eV": -0.21, "largest_move_of_a_slab_atom_Å": 0.29, "wavenumbers_cm-1": "32 94 134 134 205 237 268 311 348 378 450 509 547 665 675 702 744 797 829 892 899 908 926 993 1030 1163 1202 1214 1230 1266 1286 2872 2920 3014 3025 3070", "structure_Å": "Mo1 0.00 0.00 1.83; C2 -3.55 1.34 2.49; H3 -3.81 0.80 3.41; C4 -2.20 2.03 2.42; H5 -1.48 1.75 3.21; C6 -2.45 3.48 2.28; H7 -1.84 4.22 2.81; C8 -3.89 3.71 2.11; H9 -4.34 4.59 2.59; C10 -4.61 2.41 2.11; H11 -5.52 2.35 2.71; O12 -3.44 0.28 1.42; Mo(s) -0.82 -1.37 0.04; Mo(s) -1.78 1.24 0.29; Mo(s) 1.89 -1.37 0.09; Mo(s) 0.93 1.24 0.03; Mo(s) -2.67 3.84 0.07; Mo(s) -5.37 3.72 0.16; Mo(s) -4.61 1.25 -0.01; Mo(s) -3.57 -1.38 0.06"}}, "doubts": ["Some of these results are doubtful; see the notes after them."], "notes_on_the_results": {"doubts": ["Mo(Cp)* has a ring that lies on the slab, and holds its Mo by only one carbon, so it's well on the way to splitting.", "On a rigid slab the saddle has no imaginary mode, so its lowest one is left out of the rates."]}, "run_times": ["a search for a fragment's poses with the learned potential PET-MAD (75 atoms): 452 s on 16 vCPUs (AMD EPYC).", "a search for a step's saddles with the learned potential PET-MAD, 2 runs (76 atoms): 2,760 to 3,482 s each on 16 vCPUs (AMD EPYC).", "rev-vdW-DF2 search for a saddle and its ends in our DFT code, with the learned potential PET-MAD choosing the steps, 3 runs (76 atoms): 562 to 2,623 s each on 16 vCPUs (AMD EPYC, Intel Xeon).", "rev-vdW-DF2 relaxation of a slab in our DFT code (64 atoms): 29 s on 16 vCPUs (AMD EPYC).", "rev-vdW-DF2 single point on a slab in our DFT code, with a search for lower electronic states, 3 runs (64 to 76 atoms): 20 to 281 s each on 16 vCPUs (AMD EPYC).", "r²SCAN+rVV10 single point on a slab in our DFT code, with a search for lower electronic states, 2 runs (64 to 76 atoms): 166 to 241 s each on 16 vCPUs (AMD EPYC).", "optB88-vdW single point on a slab in our DFT code, with a search for lower electronic states, 2 runs (64 to 76 atoms): 41 to 60 s each on 16 vCPUs (AMD EPYC).", "RPBE single point on a slab in our DFT code, with a search for lower electronic states, 2 runs (64 to 76 atoms): 45 to 48 s each on 16 vCPUs (AMD EPYC).", "searches for saddles and their ends with a learned potential, and not DFT (76 atoms): 19 s on one shared H100.", "rev-vdW-DF2 force constants of an adsorbate by finite differences in our DFT code, 2 runs (76 atoms): 516 to 628 s each on 16 vCPUs (AMD EPYC)."]}